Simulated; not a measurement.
{"formula": "FeSi", "space_group": "P2_13", "property": "sound speeds, the Debye temperature, and rough estimates of the thermal conductivity", "method": {"name": "Christoffel's equation for sound, starting from the crystal as relaxed in OFR2", "program": "VASP 6.6.1", "run_in": "OFR2", "by_quantity": ["Debye temperature, longitudinal speed of sound, transverse speed of sound: OFR2, from the elastic constants"], "in_general": "The elastic constants, from strained cells in the ground state's own method, give the speeds and the Debye temperature. Cahill's model gives the conductivity of a glass, and Slack's formula a rough one for the crystal, with no scattering calculated and the anharmonicity guessed from Poisson's ratio. In our test on 51 measured crystals, with r²SCAN's elastic constants, Slack's was typically off by a factor of 2.6, either way. The ground state's own program gives the stresses. Our own scripts fit the elastic constants to them, and apply the published formulas."}, "structure": {"cell": {"a": 4.404}, "sites": [["Fe", "4a", 0.1132, 0.1132, 0.1132], ["Si", "4a", 0.409, 0.409, 0.409]], "relaxed_in": "OFR2", "starting_structure": "a calculated one from the Materials Project"}, "values": {"longitudinal_sound_speed_of_a_polycrystal_in_km/s": 8.32, "shear_sound_speed_of_a_polycrystal_in_km/s": 4.93, "Debye_mean_of_the_sound_speeds_in_km/s": 5.45, "highest_sound_speed_in_any_direction_in_km/s": 8.46, "lowest_sound_speed_in_any_direction_in_km/s": 4.67, "acoustic_impedance_of_a_polycrystal_in_MRayl": 54.3, "Debye_temperature_from_the_elastic_constants_in_K": 737, "least_lattice_thermal_conductivity_at_300_K_by_Cahill's_model_in_W/(m_K)": 1.51, "lattice_thermal_conductivity_at_300_K_by_Slack's_formula_in_W/(m_K)": 50.5}, "notes_on_the_results": {"notes": ["Sound, from the elastic constants by VASP's OFR2: in a polycrystal 8.32 km/s lengthwise and 4.93 in shear, from a bulk modulus of 240 GPa, a shear modulus of 158 GPa and a density of 6.53 g/cm³. Its acoustic impedance is 54.3 MRayl.", "The three waves' speeds in km/s are 8.11, 5.11 and 5.11 along a. Over all directions they range from 4.67 to 8.46.", "Debye temperature: 737 K, from a mean speed of 5.45 km/s, which is over the single crystal's directions and weights the slowest waves most.", "Cahill's model gives 1.51 W/(m K) at 300 K for the conductivity that its lattice would have as a glass, which is roughly the least that it could have.", "Slack's formula gives 51 W/(m K) at 300 K, for 8 atoms in the primitive cell and a Grüneisen parameter of 1.41, which is only guessed from Poisson's ratio, 0.23. No scattering of phonons was calculated."]}, "run_times": {"this_calculation": ["The learned potential PET-OMat, finite-difference Hessian to precondition DFT's relaxation, 2 runs (8 atoms): 10 to 11 s each on 4 vCPUs (AMD EPYC).", "VASP, OFR2 relaxation in a fixed cell for the elastic constants, 2 runs (8 atoms, 15×15×15 k-mesh, 3 steps): 14 to 18 min each on 32 vCPUs.", "Together these used 17 vCPU-hours."]}}